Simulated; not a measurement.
{"formula": "BaCaCoN2", "space_group": "C2/m", "property": "relaxed structure and formation energy", "method": {"name": "r²SCAN", "program": "dft", "known_error": "On compounds other than oxides and halides in our tests, it missed measured formation enthalpies by 0.06 eV per atom and volumes by 1.6% on average. Its competing phases and elements may have used any of our builds. Put on one zero, their energies agreed within 0.13 meV per atom in nine of ten, but about one magnetic run in fifty ended in another state."}, "notes": ["A learned potential took the relaxation's first steps, and DFT finished it. No distortion of lower symmetry was looked for, except any that an order of spins or orbitals brings, so the crystal may be unstable against one.", "The hull is built from a list of measured and predicted phases of these elements, in the same method. Most of those were relaxed by a learned potential and then loosely by DFT, which in a few left the potential's cell as it was.", "In our tests the cohesive energies of 22 transition metals missed by 0.4 eV per atom on average, and a compound carries its elements' errors in proportion.", "A label such as N1 counts that element's sites, in the structure's order.", "Our list of phases has no other structure of this formula, so none was compared.", "r²SCAN can choose the wrong magnetic order, or give one to a crystal that really has none."], "caution": "Some of these results are doubtful; see the notes after them.", "values": {"formation_energy_eV_per_atom": -0.661, "energy_above_hull_meV_per_atom": 55, "cohesive_energy_eV_per_atom": 4.35, "band_gap_eV": 0.39, "gap_is_direct": false, "least_direct_gap_eV": 0.57, "density_g_per_cm3": 4.6, "volume_Å3_per_atom": 19.08, "magnetic_order": "antiferromagnetic", "kind_of_order_is_decided_in_this_method": true, "net_moment_μB_per_formula_unit": 0.0, "dimensions_of_bonding": 3, "is_polar": false, "nearest_neighbours_Å": {"Co–N": 1.82, "Ca–N": 2.36, "Ba–N": 2.7}, "neighbours": {"Ba": "4 N (2 at 2.70, 1 at 2.77 and 1 at 2.84 Å) [BaN₄, all to one side, with angles of 83, 90, 112 and 133°]", "Ca": "4 N (1 at 2.36, 1 at 2.42 and 2 at 2.52 Å) [CaN₄, with angles of 80, 96, 98 and 161°]", "Co": "3 N (2 at 1.82 and 1 at 1.94 Å) and 1 Co at 2.37 Å [CoN₃, flat, with angles of 102, 110 and 148°]", "N1": "1 Co at 1.82 Å, 3 Ca (1 at 2.42 and 2 at 2.52 Å) and 2 Ba at 2.77 and 2.84 Å", "N2": "2 Co at 1.82 and 1.94 Å (78° apart), 1 Ca at 2.36 Å and 2 Ba at 2.70 Å"}, "shortest_distances_of_other_pairs_Å": {"Ca–Co": 2.9, "Ca–Ca": 3.23, "Ba–Co": 3.35, "Ba–Ca": 3.61, "Ba–Ba": 3.95}, "lowest_mixture_of_other_formulas": [{"formula": "BaCa4Co2N4", "space_group": "P4/ncc", "share_of_atoms": 0.55, "formation_energy_eV_per_atom": -0.815, "structure_is_from": "the Materials Project"}, {"formula": "BaCoN", "space_group": "Pnma", "share_of_atoms": 0.3, "formation_energy_eV_per_atom": -0.553, "structure_is_from": "the Materials Project"}, {"formula": "BaN2", "space_group": "C2/c", "share_of_atoms": 0.15, "formation_energy_eV_per_atom": -0.68, "structure_is_from": "the Materials Project"}], "energy_above_that_mixture_meV_per_atom": 55}, "structure": {"cell": {"a": 12.261, "b": 4.959, "c": 8.224, "beta": 130.26}, "sites": [["Ba", "4i", 0.0839, 0, 0.3607], ["Ca", "4i", 0.3094, 0, 0.1632], ["Co", "4i", 0.3733, 0, 0.8794], ["N", "4i", 0.1929, 0, 0.7877], ["N", "4i", 0.4878, 0, 0.8111]], "relaxed_in": "r²SCAN", "before_relaxation": {"source": "a calculated one, made by putting other elements into a structure from the Materials Project or the Crystallography Open Database and relaxing it with the learned potential PET-OMat", "space_group": "C2/m", "cell": {"a": 12.132, "b": 4.959, "c": 8.41, "beta": 129.98}, "sites": [["Ba", "4i", 0.0823, 0, 0.3614], ["Ca", "4i", 0.2986, 0, 0.1541], ["Co", "4i", 0.3783, 0, 0.8932], ["N", "4i", 0.1905, 0, 0.7831], ["N", "4i", 0.4927, 0, 0.8241]]}}, "notes_on_the_results": {"notes": ["Through its 4 N, Ba shares edges with 1 Ba and 2 Ca, and corners with 2 Ba (Ba–N–Ba 133°), 4 Ca and 6 Co. Through its 4 N, Ca shares edges with 2 Ba, 2 Ca and 1 Co, and corners with 4 Ba, 2 Ca (Ca–N–Ca 161°) and 3 Co. Through its 3 N, Co shares edges with 1 Ca and 1 Co, and corners with 6 Ba and 3 Ca.", "The formation energy is relative to bcc Ba, fcc Ca, ferromagnetic fcc Co (lower in r²SCAN than its usual form) and N₂ molecules.", "The band gap is indirect, from the zone-boundary point k = (0, 0, 0.5) to a point near k = (0, 0.37, 0.5). The least direct gap lies at a point near k = (0, 0.27, 0.5). Here k is in the reciprocal axes of the conventional cell.", "Without a U, the gap in r²SCAN of a compound with moments on an open d shell can be several times too narrow."]}, "run_times": {"relaxation_and_ground_state": ["r²SCAN single point, 16 runs: from 10 s (10 atoms, 48 k-points, spin-polarised) to 2.3 min (20 atoms, 98 k-points, spin-polarised, light settings) on 4 vCPUs, summing to 11 min.", "r²SCAN single point, 5 runs (20 atoms, 96 k-points, spin-polarised, light settings): 3 to 4 s each on one H100 GPU, summing to 16 s.", "r²SCAN single point, 8 runs (spin-polarised): from 6 s (10 atoms, 196 k-points, light settings) to 17 s (20 atoms, 90 k-points, light settings) on 16 vCPUs, summing to 78 s.", "r²SCAN relaxation, 3 runs (spin-polarised): from 63 s (10 atoms, 96 k-points, 8 steps) to 3.7 min (10 atoms, 240 k-points, 12 steps) on 4 vCPUs (Intel Xeon), summing to 6.3 min.", "r²SCAN relaxation, 2 runs: 44 s (10 atoms, 240 k-points, 8 steps) and 78 s (20 atoms, 48 k-points, spin-polarised, 7 steps) on 16 vCPUs (Intel Xeon).", "r²SCAN single point with band energies, 2 runs (10 atoms, 240 k-points, spin-polarised): 45 s (bands at 55 k-points) and 84 s (bands at 208 k-points) on 4 vCPUs.", "r²SCAN single point with band energies (10 atoms, 240 k-points, bands at 34 k-points, spin-polarised): 14 s on 16 vCPUs (AMD EPYC).", "Together these used 2.2 vCPU-hours and 16 s of an H100."]}}